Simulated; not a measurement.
{"series": "A molecule breaks one of a surface atom's bonds (the proton's relay: none; the surface: β-Si₃N₄(0001) with 6.0 NH₂ and 6.0 NH per nm²; the site: 1; the bond: to *N (a back bond); the atom's end groups: F₂; the atom's bonds to the solid: 2; the earlier steps: 1 × HF; the reacting element: Zr)", "what_changes": "the etchant", "about": "These values are gathered from the members' own records, and the series may have further members that aren't given here. A pair of members is compared in the methods that have both. The methods disagree on it if two put it in opposite orders, each by more than any stated margin, and it's otherwise too close to tell if one is within that margin. Signs are counted likewise. A percentage is null where the mean size is within the margin. Agreement between methods doesn't show that they're right.", "quantities": [{"quantity": "the adsorption energy, in eV", "methods_and_checks": ["Plane-wave PAW DFT on slabs in VASP 6.6.1, with no zero-point terms. A learned potential proposed the structures, r²SCAN+rVV10 converged them, and any other method is a single point on those. Where 17 saddles from the same search were set against experiments, mostly for small molecules on silicon and metals, r²SCAN+rVV10's energy from the gas was off by 0.38 eV on average (70% of their mean size), and too low in 16. Against seven measured activation energies of eliminations from silanes, halodisilanes and germanes in the gas, r²SCAN+rVV10 with zero-point terms was off by 0.18 eV on average (8%), and missed our mark on the changes between like reactions (0.28 eV off, or about 100% of their mean size). On those molecules ωB97M-V (7%) and CCSD(T) (5%) met our marks. The highest step of one atom's removal didn't predict the measured activation energies of eight whole etches of Si and SiO₂, and missed our mark. Three of those, all by halogens or their atoms, had a stage for which no path to a stable product was found, and the other five were off by 0.8 eV on average (about 80%). These checks, and any counts of repeated searches, are from calculations in our DFT code, another code. The quickest 26 of 28 steps that were searched afresh in both codes had the same sort of outcome, though in one a search found only a part of the path. Their r²SCAN+rVV10 barriers and other energies differed by a mean 0.018 eV (under 2%), and by at most 0.05 eV but for two reaction energies (0.13 and 0.28 eV), whose searches probably found different products. The other 2 weren't compared. RPBE has no dispersion term, so can put a state that dispersion binds, as it does a large adsorbed molecule, far too high. The methods' agreement is therefore also counted without it."], "members": [{"member": "HCl", "note": "Its own record lists a doubt. Its path starts with one bond already parted, for which no saddle was located. In its adsorbed complex a proton is shared or has passed to a base.", "r²SCAN+rVV10": -1.21, "HSE06-D3(BJ)": -1.22, "rev-vdW-DF2": -1.12, "RPBE": -0.53}, {"member": "HF", "note": "Its own record lists a doubt. Its path starts with one bond already parted, for which no saddle was located.", "r²SCAN+rVV10": -0.86, "HSE06-D3(BJ)": -0.76, "rev-vdW-DF2": -0.8, "RPBE": -0.45}, {"member": "H₂O", "note": "Its own record lists a doubt.", "r²SCAN+rVV10": -0.68, "HSE06-D3(BJ)": -0.61, "rev-vdW-DF2": -0.58, "RPBE": -0.22}], "agreement": {"margin": 0.03, "all methods but RPBE": {"on_each_member's_sign": {"agree": 3, "disagree": 0}, "on_each_pair's_order": {"agree": 3, "disagree": 0}}, "all methods": {"on_each_member's_sign": {"agree": 3, "disagree": 0}, "on_each_pair's_order": {"agree": 3, "disagree": 0}}, "HSE06-D3(BJ) against r²SCAN+rVV10": {"on_each_member's_sign": {"agree": 3, "disagree": 0}, "on_each_pair's_order": {"agree": 3, "disagree": 0}, "mean_difference": 0.0533, "mean_absolute_difference_as_percent_of_the_mean_size": 6.5, "mean_absolute_difference_in_changes_between_members_as_percent_of_their_mean_size": 20.8}, "rev-vdW-DF2 against r²SCAN+rVV10": {"on_each_member's_sign": {"agree": 3, "disagree": 0}, "on_each_pair's_order": {"agree": 3, "disagree": 0}, "mean_difference": 0.0833, "mean_absolute_difference_as_percent_of_the_mean_size": 9.1, "mean_absolute_difference_in_changes_between_members_as_percent_of_their_mean_size": 7.5}, "RPBE against r²SCAN+rVV10": {"on_each_member's_sign": {"agree": 3, "disagree": 0}, "on_each_pair's_order": {"agree": 3, "disagree": 0}, "mean_difference": 0.517, "mean_absolute_difference_as_percent_of_the_mean_size": 56.4, "mean_absolute_difference_in_changes_between_members_as_percent_of_their_mean_size": 50.9}}}, {"quantity": "the reaction energy, in eV", "methods_and_checks": ["Plane-wave PAW DFT on slabs in VASP 6.6.1, with no zero-point terms. A learned potential proposed the structures, r²SCAN+rVV10 converged them, and any other method is a single point on those. Where 17 saddles from the same search were set against experiments, mostly for small molecules on silicon and metals, r²SCAN+rVV10's energy from the gas was off by 0.38 eV on average (70% of their mean size), and too low in 16. Against seven measured activation energies of eliminations from silanes, halodisilanes and germanes in the gas, r²SCAN+rVV10 with zero-point terms was off by 0.18 eV on average (8%), and missed our mark on the changes between like reactions (0.28 eV off, or about 100% of their mean size). On those molecules ωB97M-V (7%) and CCSD(T) (5%) met our marks. The highest step of one atom's removal didn't predict the measured activation energies of eight whole etches of Si and SiO₂, and missed our mark. Three of those, all by halogens or their atoms, had a stage for which no path to a stable product was found, and the other five were off by 0.8 eV on average (about 80%). These checks, and any counts of repeated searches, are from calculations in our DFT code, another code. The quickest 26 of 28 steps that were searched afresh in both codes had the same sort of outcome, though in one a search found only a part of the path. Their r²SCAN+rVV10 barriers and other energies differed by a mean 0.018 eV (under 2%), and by at most 0.05 eV but for two reaction energies (0.13 and 0.28 eV), whose searches probably found different products. The other 2 weren't compared. RPBE has no dispersion term, so can put a state that dispersion binds, as it does a large adsorbed molecule, far too high. The methods' agreement is therefore also counted without it."], "members": [{"member": "HCl", "note": "Its own record lists a doubt. In its adsorbed complex a proton is shared or has passed to a base. It's to the lowest product found, which is at another bond or site than the path. The lowest product also has Zr85–N148 formed, and Zr85–N100 and Zr85–N103 parted, which its energy includes.", "r²SCAN+rVV10": -1.24, "HSE06-D3(BJ)": -1.22, "rev-vdW-DF2": -1.12, "RPBE": -0.98}, {"member": "HF", "note": "Its own record lists a doubt.", "r²SCAN+rVV10": -1.41, "HSE06-D3(BJ)": -1.25, "rev-vdW-DF2": -1.31, "RPBE": -1.24}, {"member": "H₂O", "note": "Its own record lists a doubt. It's to the lowest product found. The path's own is -0.70 eV in r²SCAN+rVV10. The lowest product also has Zr85–N148 formed, and Zr85–N100 and Zr85–N103 parted, which its energy includes.", "r²SCAN+rVV10": -0.95, "HSE06-D3(BJ)": -0.83, "rev-vdW-DF2": -0.88, "RPBE": -0.63}], "agreement": {"margin": 0.03, "all methods but RPBE": {"on_each_member's_sign": {"agree": 3, "disagree": 0}, "on_each_pair's_order": {"agree": 2, "disagree": 0, "too_close_to_tell": 1}}, "all methods": {"on_each_member's_sign": {"agree": 3, "disagree": 0}, "on_each_pair's_order": {"agree": 2, "disagree": 0, "too_close_to_tell": 1}}, "HSE06-D3(BJ) against r²SCAN+rVV10": {"on_each_member's_sign": {"agree": 3, "disagree": 0}, "on_each_pair's_order": {"agree": 2, "disagree": 0, "too_close_to_tell": 1}, "mean_difference": 0.1, "mean_absolute_difference_as_percent_of_the_mean_size": 8.3, "mean_absolute_difference_in_changes_between_members_as_percent_of_their_mean_size": 30.4}, "rev-vdW-DF2 against r²SCAN+rVV10": {"on_each_member's_sign": {"agree": 3, "disagree": 0}, "on_each_pair's_order": {"agree": 3, "disagree": 0}, "mean_difference": 0.0967, "mean_absolute_difference_as_percent_of_the_mean_size": 8.1, "mean_absolute_difference_in_changes_between_members_as_percent_of_their_mean_size": 10.9}, "RPBE against r²SCAN+rVV10": {"on_each_member's_sign": {"agree": 3, "disagree": 0}, "on_each_pair's_order": {"agree": 3, "disagree": 0}, "mean_difference": 0.25, "mean_absolute_difference_as_percent_of_the_mean_size": 20.8, "mean_absolute_difference_in_changes_between_members_as_percent_of_their_mean_size": 32.6}}}]}